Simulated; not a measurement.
{"formula": "MgCo4Sn6", "space_group": "I-42m", "property": "optical response and colour of a metal", "method": {"name": "r²SCAN", "program": "dft", "known_error": "In our tests on 21 metals, its reflectance near 633 nm missed the measured one by 4 percentage points in the median, but by 19 to 28 in copper, TiN and AuAl₂, and in an earlier test by 38 in VN."}, "notes": ["The spectrum is that of independent particles, without local fields or spin–orbit coupling. The free electrons' damping isn't calculated, but taken as 0.1 eV. The transitions between bands are smeared by 0.1 eV, and their lifetimes, which would smooth peaks and dips, are left out.", "A reflectance is a flat surface's at normal incidence, and the colour is that of its mirror reflection in daylight. They and ε are means over polarisations. The film is free-standing and has that mean ε, and the sunlight is AM1.5G. The sphere is far smaller than the wavelength, and a value for a range is a mean over photon energy.", "The lowest plasmon is taken as the first energy at which ε₁ rises through zero with an ε₂ under 2, or under 5 if that zero is sharp. The strongest peak of energy loss can lie far higher. Over 8 eV ε₁ often grazes zero, so the plasmon can be many eV wide, and another zero could have counted. Its energy hasn't been tested against measurement.", "The remaining notes are on the crystal's structure and ground state.", "r²SCAN puts the magnetic metals Cr, Fe and Co too low in energy beside many of their compounds, so one that has been made can seem unstable, most of all where that element is among its competing phases. r²SCAN puts grey tin, the reference for Sn, about 0.1 eV per atom too far below white tin, the metal (against the real difference in Mehl et al., arXiv:2010.07168). So a metal's formation energy can be about 0.1 eV too high for each Sn atom, as our fit to measured intermetallics also finds, with a wide scatter. That changes its energy above the hull only where elemental Sn is a competing phase."], "structure": {"cell": {"a": 6.578, "c": 9.345}, "sites": [["Mg", "2a", 0, 0, 0], ["Co", "8i", 0.175, 0.175, 0.4267], ["Sn", "4c", 0, 0.5, 0], ["Sn", "8i", 0.1673, 0.1673, 0.7119]], "relaxed_in": "r²SCAN", "starting_structure": "a calculated one from the Open Quantum Materials Database"}, "values": {"unscreened_plasma_energy_of_free_electrons_eV": 2.79, "least_unscreened_plasma_energy_over_polarisations_eV": 2.24, "polarisation_of_plasmon_and_onset": "across c", "lowest_plasmon_eV": 15.1, "interband_onset_eV": null, "reflectance_percent": {"450 nm": 49, "550 nm": 49, "633 nm": 48, "650 nm": 48}, "permittivity_at_633_nm": {"ε1": 15, "ε2": 19}, "interband_ε2": {"0.5 eV": 24, "0.75 eV": 13, "1 eV": 15, "1.25 eV": 16, "1.5 eV": 16, "2 eV": 19, "3 eV": 21, "5 eV": 12}, "colour_CIELAB": {"L*": 75, "a*": 0, "b*": 0, "C*": 0}, "sunlight_absorbed_by_an_opaque_piece_percent": 52, "daylight_through_a_10_nm_film_percent": 21, "width_of_hyperbolic_range_eV": 0.0, "absorption_of_a_small_sphere_in_water_um2_per_um3": {"400 to 700 nm": 8.4, "700 to 1350 nm": 3.9}, "mean_interband_ε2_from_800_to_2500_nm": 15}, "ground_state": {"method": "r²SCAN", "program": "dft", "energy_above_hull_meV_per_atom": 52, "magnetic_order": "none"}, "notes_on_the_results": {"notes": ["The free electrons' plasma energy is 2.79 eV (3.0 across c and 2.2 along c). The plasmon is given for light polarised across c, where the crystal conducts best. That polarisation's ε₁ first rises through zero at 0.70 eV, but with an ε₂ of 16 that is too damped to count as a plasmon. The lowest zero that is sharp, or has little loss, is the plasmon at 15.10 eV.", "Up to 8 eV, the mean ε₂ of the transitions between bands has a local peak of 25 at 3.5 eV. For light polarised across c, the ε₂ of the transitions between bands is already over 1 at 0.3 eV, the lowest energy that is looked at, so no onset is given. A clear window, in which it stays under 1 just above the plasmon, is looked for only where the plasmon lies under 5 eV.", "At 633 nm, depending on the polarisation, it reflects 50% across c and 46% along c, a contrast of 4 points.", "The absorption of a small sphere of it in water has no strong, clear peak between 0.5 and 5 eV, but rises to 42 μm² per μm³ by 5 eV. The sphere's plasmon needs ε₁ near −3.5 and a small ε₂.", "From 3.53 eV to 3.75 eV, ε₁ is negative for one polarisation and positive for another, and that is the widest of several such stretches. But to count as hyperbolic it has to be larger in size than ε₂ in both, and no such range is 0.05 eV wide. Within that stretch it comes nearest at 3.67 eV, where ε is −2.5 + 22i across c and 3.1 + 26i along c."]}, "run_times": {"this_property": ["r²SCAN single point with independent-particle optics (11 atoms, 7×7×7 k-mesh, 163 bands, k·p interpolation between the k-points): 2.2 min on 4 vCPUs (AMD EPYC)."]}}